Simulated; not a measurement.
{"formula": "AuPS2", "space_group": "Pm", "property": "phonon spectrum", "method": {"name": "harmonic phonons by finite displacements in r²SCAN+rVV10", "program": "The DFT code for the forces and phonopy 4.13 for the interpolation, with our own scripts for the force constants and sums", "known_error": "In our tests of r²SCAN on insulators without moments, the highest optical frequency at Γ, without any longitudinal shift, was typically 1.3% from the measured one (91 crystals) and the entropy at 298 K 1.2% (62), with nine in ten within about 6 and 4%, but one soft polar mode was 30% too low."}, "notes": ["The force constants are from frozen waves at 12 distinct wavevectors, on a superlattice that is at least 10 Å across.", "The LO–TO splitting is from Born charges and ε∞ found by perturbation theory with r²SCAN.", "The optical frequencies at Γ are without the shift of the longitudinal modes.", "The sums over the modes are given whether or not the crystal survives to each temperature, and leave out anharmonicity and thermal expansion.", "An instability between the calculated wavevectors could be missed, as could a weak one to a uniform strain.", "The Debye temperature is that of a Debye spectrum with the same mean frequency, and can lie far from the usual one, which rests on the sound waves.", "Wavevectors q are in the reciprocal axes of the conventional cell.", "The values leave out spin–orbit coupling."], "caution": "Some of these results are doubtful; see the notes after them.", "values": {"has_imaginary_modes": false, "highest_frequency_cm-1": 618, "optical_frequencies_at_gamma_cm-1": [103, 107, 113, 164, 304, 329, 334, 525, 591], "highest_longitudinal_frequency_at_gamma_cm-1": 613, "frequencies_at_zone_boundary_cm-1": {"q = (1/2, 0, 1/2)": [25, 31, 60, 66, 109, 139, 176, 308, 327, 338, 539, 609], "q = (1/2, 0, 0)": [29, 33, 58, 80, 110, 140, 164, 299, 326, 340, 532, 618], "q = (0, 1/2, 1/2)": [29, 53, 58, 135, 176, 243, 279, 288, 323, 419, 439, 536], "q = (0, 0, 1/2)": [29, 33, 45, 106, 112, 114, 171, 308, 326, 338, 529, 604], "q = (0, 1/2, 0)": [36, 57, 63, 138, 182, 250, 274, 290, 318, 424, 432, 538], "q = (1/2, 1/2, 0)": [49, 60, 118, 140, 146, 234, 291, 293, 321, 407, 434, 552], "q = (1/2, 1/2, 1/2)": [50, 59, 118, 140, 146, 230, 284, 292, 322, 410, 433, 547]}, "dispersion_cm-1": {"(ζ, 0, 0)": {"ζ = 0": [0, 0, 0, 103, 107, 113, 165, 304, 329, 337, 533, 610], "ζ = 1/8*": [5, 15, 36, 93, 105, 121, 165, 303, 328, 338, 532, 611], "ζ = 1/4*": [13, 28, 63, 79, 103, 131, 165, 302, 327, 338, 532, 614], "ζ = 3/8*": [23, 33, 66, 76, 107, 137, 164, 300, 326, 340, 532, 616], "ζ = 1/2": [29, 33, 58, 80, 110, 140, 164, 299, 326, 340, 532, 618]}, "(0, ζ, 0)": {"ζ = 0": [0, 0, 0, 106, 107, 114, 164, 304, 334, 379, 525, 591], "ζ = 1/8*": [14, 15, 46, 104, 141, 162, 164, 302, 328, 391, 511, 576], "ζ = 1/4": [27, 42, 55, 116, 161, 203, 236, 297, 317, 412, 470, 555], "ζ = 3/8*": [34, 54, 60, 132, 173, 240, 272, 293, 313, 424, 437, 542], "ζ = 1/2": [36, 57, 63, 138, 182, 250, 274, 290, 318, 424, 432, 538]}, "(0, 0, ζ)": {"ζ = 0": [0, 0, 0, 103, 107, 113, 164, 304, 329, 334, 526, 604], "ζ = 1/8*": [8, 11, 21, 104, 108, 113, 165, 304, 328, 334, 526, 604], "ζ = 1/4*": [21, 21, 34, 105, 109, 114, 168, 306, 327, 336, 527, 604], "ζ = 3/8*": [27, 30, 42, 106, 111, 114, 170, 307, 326, 338, 528, 604], "ζ = 1/2": [29, 33, 45, 106, 112, 114, 171, 308, 326, 338, 529, 604]}}, "density_of_states": {"bin_width_cm-1": 40, "percent_of_modes": [7, 15, 9, 8, 8, 5, 3, 13, 7, 2, 6, 3, 2, 5, 3, 1]}, "mean_frequency_cm-1": 241, "mean_frequency_by_element_cm-1": {"Au": 79, "P": 373, "S": 256}, "debye_temperature_of_the_mean_frequency_K": 463, "widest_gap_cm-1": 7, "branch_groups": [{"branches": 10, "range_cm-1": [0, 425], "kinetic_energy_percent": {"S": 53, "Au": 30, "P": 17}}, {"branches": 2, "range_cm-1": [432, 618], "kinetic_energy_percent": {"P": 64, "S": 35}}], "zero_point_energy_meV_per_atom": 44.8, "vibrational_free_energy_meV_per_atom": {"50 K": 44, "100 K": 39, "200 K": 21, "298 K": -7, "600 K": -132, "1000 K": -355}, "vibrational_entropy_J_per_K_mol_atoms": {"50 K": 5.5, "100 K": 12.1, "200 K": 23.0, "298 K": 31.1, "600 K": 47.2, "1000 K": 59.6}, "isochoric_heat_capacity_J_per_K_mol_atoms": {"50 K": 7.1, "100 K": 12.5, "200 K": 18.8, "298 K": 21.6, "600 K": 24.0, "1000 K": 24.6}, "isochoric_specific_heat_at_298_K_J_per_g_K": 0.295, "mean_on_site_force_constant_N_per_m": {"Au": 131, "P": 301, "S": 160}, "rms_displacement_along_one_axis_at_298_K_Å": null, "rms_displacement_along_one_axis_at_0_K_Å": null, "rms_displacement_by_axis_at_298_K_Å": null}, "structure": {"cell": {"a": 5.527, "b": 3.224, "c": 5.314, "beta": 112.23}, "sites": [["Au", "1a", 0, 0, 0], ["P", "1a", 0.3426, 0, 0.866], ["S", "1a", 0.6802, 0, 0.1903], ["S", "1b", 0.3376, 0.5, 0.5914]], "relaxed_in": "r²SCAN+rVV10", "starting_structure": "a calculated one from the Alexandria database"}, "ground_state": {"method": "r²SCAN+rVV10", "program": "dft", "energy_above_hull_meV_per_atom": 23, "magnetic_order": "none"}, "notes_on_the_results": {"notes": ["No mode is imaginary at the wavevectors that were calculated. Between them the interpolation dips to 6i cm⁻¹ in a few modes, which is probably its own error.", "The zone's boundary is listed only where a wave doubles the cell. The softest mode there has 69% of its kinetic energy on Au and 28% on S. S moves furthest.", "The displacements are unsettled and may be far off, and the sums at 50 to 200 K are less sure than the rest, since they rest on the longest waves, which the interpolation makes too soft.", "The dispersion's lines are in the reciprocal axes of the conventional cell, and run from Γ up to the wave that doubles the primitive cell. A point with * is interpolated, which is least sure for the lowest branches, and can make a real mode imaginary. At ζ = 0 the longitudinal modes have their shift for that direction. Here the interpolation may well make the lowest modes too soft.", "The remaining notes are on the crystal's structure and ground state.", "At its size, the gap in r²SCAN+rVV10 is typically 20 to 40% too narrow, by our tests, and can be under half the real one."]}, "run_times": {"this_property": ["r²SCAN+rVV10 single point (4 atoms, 640 k-points): 19 s on 4 vCPUs (AMD EPYC).", "r²SCAN+rVV10 single point, 92 runs: from 6 s (4 atoms, 640 k-points) to 30 s (8 atoms, 320 k-points) on 16 vCPUs, summing to 21 min.", "r²SCAN DFPT permittivity and Born charges with their ground state (4 atoms, 240 k-points, 1,440-point k-mesh for the density and further k-points of its own for the field's response): 24 s on 16 vCPUs (AMD EPYC).", "phonopy, phonon spectrum and thermal properties from given force constants (4 atoms): 2 s on 4 vCPUs (AMD EPYC).", "phonopy, phonon density of states from given force constants (4 atoms): 1 s on 4 vCPUs (AMD EPYC).", "phonopy, phonon dispersion from given force constants (4 atoms): 1 s on 4 vCPUs (AMD EPYC).", "Together these used 5.7 vCPU-hours."]}}